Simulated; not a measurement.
{"formula": "Sr5Ca3Si4", "space_group": "Pm", "property": "Raman spectrum", "method": {"name": "harmonic modes at Γ, from force constants, Born charges and Raman tensors by perturbation theory in r²SCAN, with Placzek's formula for a powder's areas at 532 nm and 300 K, off resonance", "program": "The DFT code, with our own scripts for the modes, their symmetries and their areas", "known_error": "In our tests on 40 insulators, half of 110 measured Raman lines were met within 1.4%, and nine in ten within 7%."}, "notes": ["Strongest means of largest area. Widths aren't calculated, and a narrow line may stand taller.", "Only a few kinds of bond are examined in naming a mode's motion, so it may also stretch others.", "Stability away from Γ wasn't calculated."], "caution": "Some of these results are doubtful; see the notes after them.", "values": {"lines_allowed_by_symmetry": 33, "strongest_line_cm-1": null, "strongest_line_percent_of_area": null, "strongest_line_efficiency_1e-9_per_cm_per_sr": null, "total_efficiency_1e-9_per_cm_per_sr": null, "lines": [{"frequency_cm-1": 69, "symmetry": "A′", "area_percent_of_strongest": null, "kinetic_energy_and_motion": "Sr 93%"}, {"frequency_cm-1": 73, "symmetry": "A″", "area_percent_of_strongest": null, "kinetic_energy_and_motion": "Sr 95%"}, {"frequency_cm-1": 76, "symmetry": "A′", "area_percent_of_strongest": null, "kinetic_energy_and_motion": "Sr 95%"}, {"frequency_cm-1": 76, "symmetry": "A″", "area_percent_of_strongest": null, "kinetic_energy_and_motion": "Sr 90%"}, {"frequency_cm-1": 78, "symmetry": "A′", "area_percent_of_strongest": null, "kinetic_energy_and_motion": "Sr 77%, Ca 17%"}, {"frequency_cm-1": 88, "symmetry": "A′", "area_percent_of_strongest": null, "kinetic_energy_and_motion": "Sr 88%"}, {"frequency_cm-1": 89, "symmetry": "A″", "area_percent_of_strongest": null, "kinetic_energy_and_motion": "Sr 98%"}, {"frequency_cm-1": 90, "symmetry": "A′", "area_percent_of_strongest": null, "kinetic_energy_and_motion": "Sr 82%, Ca 16%"}, {"frequency_cm-1": 104, "symmetry": "A″", "area_percent_of_strongest": null, "kinetic_energy_and_motion": "Sr 72%, Si 17%"}, {"frequency_cm-1": 109, "symmetry": "A′", "area_percent_of_strongest": null, "kinetic_energy_and_motion": "Sr 79%"}, {"frequency_cm-1": 115, "symmetry": "A″", "area_percent_of_strongest": null, "kinetic_energy_and_motion": "Si 37%, Sr 32%, Ca 31%; stretches Sr–Si"}, {"frequency_cm-1": 116, "symmetry": "A′", "area_percent_of_strongest": null, "kinetic_energy_and_motion": "Sr 74%, Ca 17%"}, {"frequency_cm-1": 117, "symmetry": "A′", "area_percent_of_strongest": null, "kinetic_energy_and_motion": "Sr 77%"}, {"frequency_cm-1": 135, "symmetry": "A′", "area_percent_of_strongest": null, "kinetic_energy_and_motion": "Ca 39%, Sr 36%, Si 25%"}, {"frequency_cm-1": 136, "symmetry": "A″", "area_percent_of_strongest": null, "kinetic_energy_and_motion": "Si 46%, Ca 43%"}, {"frequency_cm-1": 143, "symmetry": "A′", "area_percent_of_strongest": null, "kinetic_energy_and_motion": "Sr 54%, Ca 32%"}, {"frequency_cm-1": 156, "symmetry": "A″", "area_percent_of_strongest": null, "kinetic_energy_and_motion": "Si 54%, Ca 33%"}, {"frequency_cm-1": 160, "symmetry": "A′", "area_percent_of_strongest": null, "kinetic_energy_and_motion": "Ca 55%, Sr 28%, Si 16%"}, {"frequency_cm-1": 164, "symmetry": "A′", "area_percent_of_strongest": null, "kinetic_energy_and_motion": "Si 38%, Ca 32%, Sr 31%"}, {"frequency_cm-1": 170, "symmetry": "A′", "area_percent_of_strongest": null, "kinetic_energy_and_motion": "Ca 70%, Si 17%"}, {"frequency_cm-1": 180, "symmetry": "A′", "area_percent_of_strongest": null, "kinetic_energy_and_motion": "Ca 57%, Si 37%"}, {"frequency_cm-1": 184, "symmetry": "A′", "area_percent_of_strongest": null, "kinetic_energy_and_motion": "Ca 64%, Si 23%; stretches Ca–Si and Sr–Si"}, {"frequency_cm-1": 190, "symmetry": "A′", "area_percent_of_strongest": null, "kinetic_energy_and_motion": "Si 81%, Ca 15%; stretches Sr–Si"}, {"frequency_cm-1": 200, "symmetry": "A′", "area_percent_of_strongest": null, "kinetic_energy_and_motion": "Si 63%, Ca 35%; stretches Sr–Si and Ca–Si"}, {"frequency_cm-1": 201, "symmetry": "A″", "area_percent_of_strongest": null, "kinetic_energy_and_motion": "Ca 51%, Si 48%; stretches Ca–Si and Sr–Si"}, {"frequency_cm-1": 207, "symmetry": "A″", "area_percent_of_strongest": null, "kinetic_energy_and_motion": "Si 80%, Sr 20%; stretches Sr–Si"}, {"frequency_cm-1": 213, "symmetry": "A′", "area_percent_of_strongest": null, "kinetic_energy_and_motion": "Si 88%; stretches Sr–Si"}, {"frequency_cm-1": 215, "symmetry": "A″", "area_percent_of_strongest": null, "kinetic_energy_and_motion": "Ca 52%, Si 48%; stretches Ca–Si"}, {"frequency_cm-1": 217, "symmetry": "A′", "area_percent_of_strongest": null, "kinetic_energy_and_motion": "Si 69%, Ca 29%; stretches Ca–Si and Sr–Si"}, {"frequency_cm-1": 228, "symmetry": "A′", "area_percent_of_strongest": null, "kinetic_energy_and_motion": "Si 74%, Ca 19%; stretches Ca–Si and Sr–Si"}, {"frequency_cm-1": 230, "symmetry": "A″", "area_percent_of_strongest": null, "kinetic_energy_and_motion": "Ca 53%, Si 46%; stretches Ca–Si"}, {"frequency_cm-1": 239, "symmetry": "A′", "area_percent_of_strongest": null, "kinetic_energy_and_motion": "Si 85%; stretches Ca–Si and Sr–Si"}, {"frequency_cm-1": 247, "symmetry": "A′", "area_percent_of_strongest": null, "kinetic_energy_and_motion": "Si 90%; stretches Sr–Si"}], "optical_modes_by_where_symmetry_allows_them": {"Raman and infrared": "22A′ + 11A″"}, "mean_electronic_permittivity": 12.27}, "structure": {"cell": {"a": 8.112, "b": 4.983, "c": 9.218, "beta": 90.7}, "sites": [["Sr", "1a", 0, 0, 0], ["Sr", "1a", 0.1273, 0, 0.3999], ["Sr", "1a", 0.4943, 0, 0.1363], ["Sr", "1b", 0.4601, 0.5, 0.4981], ["Sr", "1b", 0.9493, 0.5, 0.649], ["Ca", "1a", 0.62, 0, 0.7482], ["Ca", "1b", 0.329, 0.5, 0.894], ["Ca", "1b", 0.8246, 0.5, 0.244], ["Si", "1a", 0.2434, 0, 0.7261], ["Si", "1a", 0.7327, 0, 0.4264], ["Si", "1b", 0.2084, 0.5, 0.2074], ["Si", "1b", 0.7077, 0.5, 0.9245]], "relaxed_in": "r²SCAN", "starting_structure": "a calculated one from the Materials Project"}, "ground_state": {"method": "r²SCAN", "program": "dft", "energy_above_hull_meV_per_atom": 4, "magnetic_order": "none"}, "notes_on_the_results": {"notes": ["In r²SCAN the least direct gap is only 0.67 eV, under our limit of 0.7 eV, below which a response of third order depends strongly on the gap, and may not be converged. So the lines' areas are unsettled, and nothing that rests on them counts as a value.", "By the unsettled areas, the line of largest area, at 228 cm⁻¹ and of symmetry A′, has an efficiency of 2863 × 10⁻⁹ per cm and steradian, and 21% of the area of all the transverse lines. Together, they have 13967 × 10⁻⁹ per cm and steradian.", "A spectrum might not resolve the strongest and the line at 229.5 cm⁻¹. As one line, they would have an efficiency of 3717 × 10⁻⁹ per cm and steradian, but only vibrations that symmetry makes equal count as one line here.", "In the vibration at 228 cm⁻¹, with the largest move of an atom taken as 0.1 Å, the first-order changes of length include −0.08 to +0.16 Å for Ca–Si (3.01 to 3.14 Å long, and changing most at 3.06) and −0.07 to +0.10 Å for Sr–Si (3.13 to 3.72 Å long, and changing most at 3.14).", "For the three strongest lines by the unsettled areas, the sites with at least 15% of the kinetic energy are: Si3 (34%), Si1 (28%) and Ca2 (16%) in the A′ line at 228 cm⁻¹; Sr3 (32%), Sr1 (27%), Sr5 (21%) and Sr4 (19%) in the A″ line at 89 cm⁻¹; Si2 (36%) and Si4 (19%) in the A′ line at 217 cm⁻¹. An element's sites are numbered in the structure's order.", "With a least direct gap of only 0.67 eV in r²SCAN, the Raman strengths are rough, and in our test a gap of 1.2 eV gave ZnO the wrong strongest line. They grow fast as a gap narrows, so any error in the gap shows in them, and a laser of 2.33 eV that is near the real gap, or above it, gives other strengths, by resonance.", "Polar modes are given at their transverse frequencies, with only the Raman area that is scattered within about 15 cm⁻¹ of those. Their longitudinal and oblique waves scatter at other frequencies, up to 271 cm⁻¹, and are left out of the lines, the total and the shares.", "The remaining notes are on the crystal's structure and ground state.", "At its size, the gap in r²SCAN is typically 20 to 40% too narrow, by our tests, and can be under half the real one."]}, "run_times": {"this_property": ["r²SCAN DFPT Γ-point phonons, permittivity and Born charges with their ground state (12 atoms, 96 k-points, further k-points of its own for the field's response): 10 s on one H100 GPU.", "r²SCAN DFPT Raman tensors and χ⁽²⁾ with their ground state (12 atoms, 45 k-points, 250-point k-mesh for the density and further k-points of its own for the field's response): 37 min on 16 vCPUs (Intel Xeon).", "Together these used 9.9 vCPU-hours and 10 s of an H100."]}}